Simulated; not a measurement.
{"formula": "GaV4Se8", "space_group": "F-43m", "property": "the band gap in LAK, TASK, mTASK or HLE17, semilocal stand-ins for a hybrid", "method": {"name": "a meta-GGA made for gaps, starting from the crystal as relaxed in r²SCAN", "program": "VASP 6.6.1", "settings": {"functional": "TASK"}, "run_in": "TASK", "in_general": "Each meta-GGA is self-consistent on the ground state's structure and magnetic order, without spin–orbit coupling. Against measured gaps, our mean signed errors for s–p semiconductors and for insulators over 4.5 eV were: TASK +0.1 and −0.5 eV, mTASK +0.4 and +0.5, LAK −0.2 and −2.4, HLE17 −0.3 and −1.7, and r²SCAN −0.6 and −2.5. All were low for oxides with empty d shells, and TASK averaged −0.7 in oxides and fluorides. VASP gives the levels, and our own scripts find the band edges. Any check in GPAW calls Libxc through a wrapper of our own for LAK and HLE17, and makes some of its PAW files afresh.", "caveats": ["The ground state's runs didn't search the filling of the open d or f shell, so a state of lower energy, perhaps with a gap, may have been missed."]}, "values": {"band_gap_in_TASK_in_eV": 0, "excess_of_the_least_direct_gap_over_the_band_gap_in_TASK_in_eV": null}, "structure": {"cell": {"a": 10.202}, "sites": [["Ga", "4a", 0, 0, 0], ["V", "16e", 0.396, 0.396, 0.396], ["Se", "16e", 0.1365, 0.1365, 0.1365], ["Se", "16e", 0.6307, 0.6307, 0.6307]], "relaxed_in": "r²SCAN", "starting_structure": "a measured one from the Crystallography Open Database"}, "notes_on_the_results": {"notes": ["Band gap in TASK, by VASP, on the structure and in the magnetic order that r²SCAN gave: none, as the valence and conduction bands overlap, by at least 0.18 eV. It keeps the ground state's symmetry and order of moments, so a gapped state with the orbitals or the charges ordered otherwise would be missed.", "Band gap in r²SCAN itself, by our DFT code in the ground state: none, or under 0.05 eV, as the valence and conduction bands touch or nearly do.", "Moments within atomic spheres in TASK: V 1.86 μB (r²SCAN has 1.28), Se 0.18 μB (r²SCAN has 0.10)."]}, "run_times": {"this_calculation": ["VASP, TASK ground state and band-edge search, including its r²SCAN start (13 atoms, 5×5×5 k-mesh, spin-polarised): 31 min on 16 vCPUs (AMD EPYC)."]}}